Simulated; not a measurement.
{"material": "amorphous Si₀.₉La₀.₁O₁.₁₉N₀.₅₁ on GaN", "family": "amorphous insulators on GaN and silicon carbide", "design": {"channel": "GaN", "host": "Si", "guest": "La", "share": 0.1, "nitrogen": 0.3}, "what": "one periodic stack of amorphous Si₀.₉La₀.₁O₁.₁₉N₀.₅₁ and GaN(0001), with two interfaces", "formula": "Ga120La5H18N147O62Si43", "method": "Quenched from the melt with the learned potential PET-MAD, and partly relaxed in r²SCAN with the channel's inner planes held. The barriers use this stack's line-up, HSE06 edges for the channel, and dielectric-dependent PBE0 edges for the vibrating glass. The channel is two mirrored halves, whose backs are capped with hydrogen and face each other across a gap.", "check_against_measurements": {"summary": "Barriers for holes were compared with 18 photoemission values from three groups, mostly of simple oxides on GaN. A change of insulator within one group's values was 0.63 eV off, against 1.03 eV for predicting no change, but among the metal oxides alone it was hardly better than predicting no change. Barriers for electrons failed the same check (1.6 eV off, no better than no change), and oxynitrides, the interface's own dipole and the other properties are unchecked.", "properties": {"barrier for holes": {"bar": "missed, with an error in a change of 0.63 eV, where 0.5 was allowed and predicting no change gives 1.03", "least_change_taken_as_resolved": "0.65 eV"}}, "failed": {"barrier for electrons": "an error in a change of 1.63 eV, against a bar of 0.50 and 1.60 for predicting no change"}}, "known_limit": "Against 12 measured cases on GaN and SiC, ten of this method's conduction edges were within about 0.8 eV, as often high as low. MgO's was about 3 eV too low, and that of an oxide of Al and Ti 1.5 eV too high. So a change in the barrier for electrons between insulators was no better than predicting none.", "caveats": ["By our own rule, a cell is partly crystallised if its cations' strongest Bragg peak is over half a perfect crystal's. Glassy ones have 0.15 to 0.4 of it, and some lie between.", "The hybrid's gaps of these glasses can miss those of real films by about 2 eV either way. Silica's is 9.9 eV against a measured 8.9 (Afanas'ev and Stesmans, 2000), and MgO's barriers on GaN are 2.3 eV for holes and 0.1 for electrons, against a measured 1.2 and 2.8 (Supardan and colleagues, 2019)."], "against_photoemission": "This very pair wasn't compared. In the check's SiO₂ on GaN, the barrier for holes is within 0.1 eV of the median of 2 series of measurements (whose values span 1.2 eV). Nitrogen moves the valence edge, and this design may miss by another amount.", "quench_ps": 13.8, "partly_crystallised": false, "strongest_bragg_peak_of_the_cations": 0.222, "barriers_ev": {"electrons": 3.144, "holes": 0.245}, "r2scan_gap_at_one_k_point_ev": 0.79, "largest_force_left_ev_angstrom": 0.095, "structure_from_learned_potential": {"lattice_angstrom": [[9.567, 5.524, 0.0], [-9.567, 5.524, 0.0], [0.0, 0.0, 47.906]], "sites_fractional": [["Ga", 0.0076, 0.5038, 0.5877], ["Ga", 0.1662, 0.8361, 0.5851], ["Ga", 0.9976, 0.0169, 0.5832], ["Ga", 0.1633, 0.3502, 0.5848], ["Ga", 0.3336, 0.6767, 0.5867], ["Ga", 0.3356, 0.1733, 0.5841], ["Ga", 0.5096, 0.509, 0.5866], ["Ga", 0.6668, 0.8329, 0.5862], ["Ga", 0.5003, 0.0021, 0.5855], ["Ga", 0.6694, 0.3395, 0.5842], ["Ga", 0.8378, 0.6802, 0.583], ["Ga", 0.8416, 0.166, 0.5821], ["N", 0.1646, 0.669, 0.5718], ["N", 0.3324, 0.0032, 0.5724], ["N", 0.1711, 0.181, 0.5729], ["N", 0.3407, 0.5097, 0.5739], ["N", 0.5039, 0.8389, 0.5722], ["N", 0.5037, 0.3393, 0.5718], ["N", 0.6697, 0.6708, 0.5706], ["N", 0.8264, 0.9966, 0.5697], ["N", 0.6733, 0.1721, 0.573], ["N", 0.8392, 0.5079, 0.5738], ["N", 0.0046, 0.8495, 0.5721], ["N", 0.995, 0.3379, 0.5702], ["Ga", 0.1663, 0.6662, 0.5315], ["Ga", 0.3331, 0.9997, 0.5314], ["Ga", 0.1677, 0.1688, 0.5312], ["Ga", 0.3355, 0.5023, 0.5322], ["Ga", 0.5009, 0.8339, 0.5317], ["Ga", 0.5007, 0.3349, 0.5311], ["Ga", 0.6665, 0.6673, 0.5308], ["Ga", 0.8314, 0.9982, 0.5299], ["Ga", 0.6672, 0.1669, 0.5314], ["Ga", 0.835, 0.5009, 0.5318], ["Ga", 0.001, 0.8355, 0.531], ["Ga", 0.9995, 0.3345, 0.5302], ["N", 0.0, 0.5, 0.5181], ["N", 0.1667, 0.8333, 0.5181], ["N", 0.0, 0.0, 0.5181], ["N", 0.1667, 0.3333, 0.5181], ["N", 0.3333, 0.6667, 0.5181], ["N", 0.3333, 0.1667, 0.5181], ["N", 0.5, 0.5, 0.5181], ["N", 0.6667, 0.8333, 0.5181], ["N", 0.5, 0.0, 0.5181], ["N", 0.6667, 0.3333, 0.5181], ["N", 0.8333, 0.6667, 0.5181], ["N", 0.8333, 0.1667, 0.5181], ["Ga", 0.0, 0.5, 0.4772], ["Ga", 0.1667, 0.8333, 0.4772], ["Ga", 0.0, 0.0, 0.4772], ["Ga", 0.1667, 0.3333, 0.4772], ["Ga", 0.3333, 0.6667, 0.4772], ["Ga", 0.3333, 0.1667, 0.4772], ["Ga", 0.5, 0.5, 0.4772], ["Ga", 0.6667, 0.8333, 0.4772], ["Ga", 0.5, 0.0, 0.4772], ["Ga", 0.6667, 0.3333, 0.4772], ["Ga", 0.8333, 0.6667, 0.4772], ["Ga", 0.8333, 0.1667, 0.4772], ["N", 0.1667, 0.6667, 0.4639], ["N", 0.3333, 1.0, 0.4639], ["N", 0.1667, 0.1667, 0.4639], ["N", 0.3333, 0.5, 0.4639], ["N", 0.5, 0.8333, 0.4639], ["N", 0.5, 0.3333, 0.4639], ["N", 0.6667, 0.6667, 0.4639], ["N", 0.8333, 1.0, 0.4639], ["N", 0.6667, 0.1667, 0.4639], ["N", 0.8333, 0.5, 0.4639], ["N", 0.0, 0.8333, 0.4639], ["N", 1.0, 0.3333, 0.4639], ["Ga", 0.1667, 0.6667, 0.423], ["Ga", 0.3333, 1.0, 0.423], ["Ga", 0.1667, 0.1667, 0.423], ["Ga", 0.3333, 0.5, 0.423], ["Ga", 0.5, 0.8333, 0.423], ["Ga", 0.5, 0.3333, 0.423], ["Ga", 0.6667, 0.6667, 0.423], ["Ga", 0.8333, 1.0, 0.423], ["Ga", 0.6667, 0.1667, 0.423], ["Ga", 0.8333, 0.5, 0.423], ["Ga", 0.0, 0.8333, 0.423], ["Ga", 1.0, 0.3333, 0.423], ["N", 0.0, 0.5, 0.4097], ["N", 0.1667, 0.8333, 0.4097], ["N", 0.0, 0.0, 0.4097], ["N", 0.1667, 0.3333, 0.4097], ["N", 0.3333, 0.6667, 0.4097], ["N", 0.3333, 0.1667, 0.4097], ["N", 0.5, 0.5, 0.4097], ["N", 0.6667, 0.8333, 0.4097], ["N", 0.5, 0.0, 0.4097], ["N", 0.6667, 0.3333, 0.4097], ["N", 0.8333, 0.6667, 0.4097], ["N", 0.8333, 0.1667, 0.4097], ["Ga", 0.0, 0.5, 0.3688], ["Ga", 0.1667, 0.8333, 0.3688], ["Ga", 0.0, 0.0, 0.3688], ["Ga", 0.1667, 0.3333, 0.3688], ["Ga", 0.3333, 0.6667, 0.3688], ["Ga", 0.3333, 0.1667, 0.3688], ["Ga", 0.5, 0.5, 0.3688], ["Ga", 0.6667, 0.8333, 0.3688], ["Ga", 0.5, 0.0, 0.3688], ["Ga", 0.6667, 0.3333, 0.3688], ["Ga", 0.8333, 0.6667, 0.3688], ["Ga", 0.8333, 0.1667, 0.3688], ["N", 0.1667, 0.6667, 0.3555], ["N", 0.3333, 1.0, 0.3555], ["N", 0.1667, 0.1667, 0.3555], ["N", 0.3333, 0.5, 0.3555], ["N", 0.5, 0.8333, 0.3555], ["N", 0.5, 0.3333, 0.3555], ["N", 0.6667, 0.6667, 0.3555], ["N", 0.8333, 1.0, 0.3555], ["N", 0.6667, 0.1667, 0.3555], ["N", 0.8333, 0.5, 0.3555], ["N", 0.0, 0.8333, 0.3555], ["N", 1.0, 0.3333, 0.3555], ["H", 0.3333, 1.0, 0.3342], ["H", 0.1667, 0.1667, 0.3342], ["H", 0.3333, 0.5, 0.3342], ["H", 0.5, 0.8333, 0.3342], ["H", 0.6667, 0.6667, 0.3342], ["H", 0.6667, 0.1667, 0.3342], ["H", 0.8333, 0.5, 0.3342], ["H", 0.0, 0.8333, 0.3342], ["H", 1.0, 0.3333, 0.3342], ["Ga", 0.0127, 0.5067, 0.9968], ["Ga", 0.1715, 0.8351, 0.0063], ["Ga", 0.0038, 0.0014, 0.0028], ["Ga", 0.1607, 0.3265, 0.9964], ["Ga", 0.3483, 0.6827, 0.9979], ["Ga", 0.3387, 0.1702, 0.9977], ["Ga", 0.497, 0.5012, 0.9985], ["Ga", 0.6739, 0.8301, 0.9978], ["Ga", 0.518, 0.0031, 0.0005], ["Ga", 0.6819, 0.3385, 0.0024], ["Ga", 0.827, 0.6617, 0.9984], ["Ga", 0.8206, 0.154, 0.0013], ["N", 0.1769, 0.6708, 0.0135], ["N", 0.3434, 0.0033, 0.0111], ["N", 0.173, 0.1675, 0.0136], ["N", 0.3267, 0.5011, 0.0114], ["N", 0.511, 0.8353, 0.0143], ["N", 0.5067, 0.3367, 0.0116], ["N", 0.6651, 0.6638, 0.0136], ["N", 0.8341, 0.997, 0.0142], ["N", 0.6685, 0.1708, 0.0169], ["N", 0.8488, 0.5102, 0.0134], ["N", 0.0004, 0.8284, 0.0136], ["N", 0.9947, 0.3302, 0.0109], ["Ga", 0.168, 0.665, 0.0545], ["Ga", 0.3369, 0.0029, 0.0541], ["Ga", 0.1682, 0.168, 0.054], ["Ga", 0.3319, 0.5001, 0.0528], ["Ga", 0.5013, 0.8327, 0.0542], ["Ga", 0.501, 0.3345, 0.0533], ["Ga", 0.666, 0.6665, 0.0539], ["Ga", 0.832, 0.999, 0.0546], ["Ga", 0.6671, 0.1673, 0.056], ["Ga", 0.8365, 0.5025, 0.0539], ["Ga", 0.9981, 0.8316, 0.0549], ["Ga", 0.9997, 0.3333, 0.0528], ["N", 0.0, 0.5, 0.0676], ["N", 0.1667, 0.8333, 0.0676], ["N", 0.0, 0.0, 0.0676], ["N", 0.1667, 0.3333, 0.0676], ["N", 0.3333, 0.6667, 0.0676], ["N", 0.3333, 0.1667, 0.0676], ["N", 0.5, 0.5, 0.0676], ["N", 0.6667, 0.8333, 0.0676], ["N", 0.5, 0.0, 0.0676], ["N", 0.6667, 0.3333, 0.0676], ["N", 0.8333, 0.6667, 0.0676], ["N", 0.8333, 0.1667, 0.0676], ["Ga", 0.0, 0.5, 0.1084], ["Ga", 0.1667, 0.8333, 0.1084], ["Ga", 0.0, 0.0, 0.1084], ["Ga", 0.1667, 0.3333, 0.1084], ["Ga", 0.3333, 0.6667, 0.1084], ["Ga", 0.3333, 0.1667, 0.1084], ["Ga", 0.5, 0.5, 0.1084], ["Ga", 0.6667, 0.8333, 0.1084], ["Ga", 0.5, 0.0, 0.1084], ["Ga", 0.6667, 0.3333, 0.1084], ["Ga", 0.8333, 0.6667, 0.1084], ["Ga", 0.8333, 0.1667, 0.1084], ["N", 0.1667, 0.6667, 0.1218], ["N", 0.3333, 1.0, 0.1218], ["N", 0.1667, 0.1667, 0.1218], ["N", 0.3333, 0.5, 0.1218], ["N", 0.5, 0.8333, 0.1218], ["N", 0.5, 0.3333, 0.1218], ["N", 0.6667, 0.6667, 0.1218], ["N", 0.8333, 1.0, 0.1218], ["N", 0.6667, 0.1667, 0.1218], ["N", 0.8333, 0.5, 0.1218], ["N", 0.0, 0.8333, 0.1218], ["N", 1.0, 0.3333, 0.1218], ["Ga", 0.1667, 0.6667, 0.1626], ["Ga", 0.3333, 1.0, 0.1626], ["Ga", 0.1667, 0.1667, 0.1626], ["Ga", 0.3333, 0.5, 0.1626], ["Ga", 0.5, 0.8333, 0.1626], ["Ga", 0.5, 0.3333, 0.1626], ["Ga", 0.6667, 0.6667, 0.1626], ["Ga", 0.8333, 1.0, 0.1626], ["Ga", 0.6667, 0.1667, 0.1626], ["Ga", 0.8333, 0.5, 0.1626], ["Ga", 0.0, 0.8333, 0.1626], ["Ga", 1.0, 0.3333, 0.1626], ["N", 0.0, 0.5, 0.176], ["N", 0.1667, 0.8333, 0.176], ["N", 0.0, 0.0, 0.176], ["N", 0.1667, 0.3333, 0.176], ["N", 0.3333, 0.6667, 0.176], ["N", 0.3333, 0.1667, 0.176], ["N", 0.5, 0.5, 0.176], ["N", 0.6667, 0.8333, 0.176], ["N", 0.5, 0.0, 0.176], ["N", 0.6667, 0.3333, 0.176], ["N", 0.8333, 0.6667, 0.176], ["N", 0.8333, 0.1667, 0.176], ["Ga", 0.0, 0.5, 0.2169], ["Ga", 0.1667, 0.8333, 0.2169], ["Ga", 0.0, 0.0, 0.2169], ["Ga", 0.1667, 0.3333, 0.2169], ["Ga", 0.3333, 0.6667, 0.2169], ["Ga", 0.3333, 0.1667, 0.2169], ["Ga", 0.5, 0.5, 0.2169], ["Ga", 0.6667, 0.8333, 0.2169], ["Ga", 0.5, 0.0, 0.2169], ["Ga", 0.6667, 0.3333, 0.2169], ["Ga", 0.8333, 0.6667, 0.2169], ["Ga", 0.8333, 0.1667, 0.2169], ["N", 0.1667, 0.6667, 0.2302], ["N", 0.3333, 1.0, 0.2302], ["N", 0.1667, 0.1667, 0.2302], ["N", 0.3333, 0.5, 0.2302], ["N", 0.5, 0.8333, 0.2302], ["N", 0.5, 0.3333, 0.2302], ["N", 0.6667, 0.6667, 0.2302], ["N", 0.8333, 1.0, 0.2302], ["N", 0.6667, 0.1667, 0.2302], ["N", 0.8333, 0.5, 0.2302], ["N", 0.0, 0.8333, 0.2302], ["N", 1.0, 0.3333, 0.2302], ["H", 0.3333, 1.0, 0.2515], ["H", 0.1667, 0.1667, 0.2515], ["H", 0.3333, 0.5, 0.2515], ["H", 0.5, 0.8333, 0.2515], ["H", 0.6667, 0.6667, 0.2515], ["H", 0.6667, 0.1667, 0.2515], ["H", 0.8333, 0.5, 0.2515], ["H", 0.0, 0.8333, 0.2515], ["H", 1.0, 0.3333, 0.2515], ["Si", 0.6729, 0.8877, 0.6532], ["O", 0.585, 0.9318, 0.9138], ["Si", 0.447, 0.2078, 0.9348], ["O", 0.1242, 0.219, 0.7831], ["Si", 0.5694, 0.8841, 0.9474], ["O", 0.463, 0.1471, 0.669], ["O", 0.8575, 0.1975, 0.7097], ["N", 0.0179, 0.3027, 0.6607], ["O", 0.6647, 0.7437, 0.6704], ["Si", 0.4446, 0.3779, 0.8326], ["N", 0.8516, 0.7746, 0.7052], ["O", 0.3348, 0.6375, 0.8576], ["O", 0.9811, 0.5282, 0.7621], ["O", 0.2511, 0.5958, 0.6623], ["O", 0.6813, 0.0506, 0.7497], ["O", 0.9186, 0.5228, 0.6307], ["O", 0.3945, 0.1658, 0.9016], ["N", 0.9664, 0.0672, 0.7376], ["O", 0.6964, 0.7793, 0.7786], ["N", 0.6421, 0.2261, 0.7904], ["O", 0.0787, 0.5327, 0.8126], ["Si", 0.0347, 0.6503, 0.9343], ["Si", 0.863, 0.5603, 0.7512], ["Si", 0.3472, 0.095, 0.747], ["N", 0.5231, 0.9086, 0.7919], ["Si", 0.8481, 0.7845, 0.787], ["O", 0.5278, 0.0057, 0.7056], ["Si", 0.9723, 0.1397, 0.6465], ["N", 0.3906, 0.7821, 0.9586], ["N", 0.648, 0.7933, 0.9576], ["Si", 0.2042, 0.2094, 0.9423], ["Si", 0.481, 0.6563, 0.8491], ["O", 0.0044, 0.7208, 0.6717], ["N", 0.6552, 0.0374, 0.9694], ["O", 0.8808, 0.5289, 0.9231], ["O", 0.1675, 0.6798, 0.9129], ["O", 0.0597, 0.8051, 0.9408], ["O", 0.3447, 0.763, 0.6201], ["O", 0.4476, 0.4971, 0.9618], ["O", 0.564, 0.5355, 0.6235], ["N", 0.772, 0.2009, 0.9198], ["O", 0.3063, 0.8662, 0.6717], ["O", 0.614, 0.7947, 0.8628], ["N", 0.4169, 0.005, 0.7606], ["O", 0.9729, 0.1438, 0.6119], ["Si", 0.5806, 0.0723, 0.7775], ["Si", 0.9813, 0.6926, 0.6382], ["N", 0.7583, 0.6082, 0.9603], ["O", 0.7859, 0.6383, 0.8702], ["Si", 0.6896, 0.7504, 0.7067], ["N", 0.5817, 0.5908, 0.9125], ["O", 0.5119, 0.1111, 0.9427], ["La", 0.1429, 0.0421, 0.8722], ["O", 0.8701, 0.5514, 0.717], ["Si", 0.8558, 0.6378, 0.6911], ["Si", 0.6286, 0.54, 0.8812], ["Si", 0.7662, 0.9317, 0.8547], ["O", 0.9519, 0.9434, 0.9676], ["Si", 0.9893, 0.9062, 0.9385], ["Si", 0.6911, 0.6622, 0.6405], ["O", 0.3072, 0.5567, 0.924], ["Si", 0.5155, 0.2297, 0.8769], ["O", 0.0513, 0.7847, 0.8553], ["Si", 0.406, 0.0107, 0.689], ["O", 0.103, 0.0566, 0.924], ["O", 0.3108, 0.3324, 0.9189], ["O", 0.9681, 0.946, 0.7869], ["O", 0.0155, 0.2361, 0.8315], ["Si", 0.6802, 0.1773, 0.9491], ["Si", 0.7646, 0.4232, 0.6502], ["Si", 0.3773, 0.8368, 0.7689], ["Si", 0.2462, 0.2166, 0.6427], ["N", 0.7903, 0.0818, 0.8697], ["N", 0.6989, 0.9058, 0.714], ["La", 0.0155, 0.3444, 0.9226], ["N", 0.4304, 0.771, 0.7424], ["O", 0.7026, 0.4589, 0.7608], ["Si", 0.8967, 0.7637, 0.8501], ["Si", 0.8202, 0.064, 0.7291], ["N", 0.1115, 0.2674, 0.959], ["Si", 0.3507, 0.7651, 0.6533], ["O", 0.565, 0.6178, 0.7213], ["O", 0.5821, 0.3661, 0.934], ["O", 0.8916, 0.7123, 0.7624], ["N", 0.3552, 0.1885, 0.6242], ["N", 0.7369, 0.5518, 0.6642], ["O", 0.1195, 0.7953, 0.622], ["Si", 0.4948, 0.1753, 0.636], ["Si", 0.2592, 0.6577, 0.9398], ["O", 0.5763, 0.1243, 0.8769], ["Si", 0.9596, 0.2261, 0.8637], ["O", 0.1372, 0.4653, 0.6142], ["O", 0.27, 0.373, 0.6415], ["Si", 0.6195, 0.8354, 0.8017], ["N", 0.0936, 0.5716, 0.958], ["N", 0.5114, 0.5177, 0.8551], ["N", 0.7659, 0.3071, 0.67], ["O", 0.4484, 0.2579, 0.7557], ["O", 0.4327, 0.2386, 0.8489], ["O", 0.9709, 0.3734, 0.8727], ["Si", 0.7046, 0.7016, 0.9386], ["La", 0.4328, 0.5535, 0.7612], ["Si", 0.4166, 0.495, 0.9294], ["O", 0.628, 0.391, 0.8823], ["O", 0.7449, 0.9445, 0.8207], ["O", 0.5041, 0.6819, 0.8142], ["O", 0.5129, 0.0554, 0.622], ["N", 0.0968, 0.0945, 0.6557], ["O", 0.1835, 0.0514, 0.7522], ["La", 0.1157, 0.6038, 0.856], ["O", 0.1654, 0.1056, 0.8281], ["Si", 0.1456, 0.2297, 0.8172], ["O", 0.5297, 0.4, 0.8028], ["Si", 0.679, 0.0815, 0.8952], ["Si", 0.164, 0.4424, 0.6472], ["Si", 0.1213, 0.5693, 0.7808], ["Si", 0.0567, 0.0743, 0.7661], ["Si", 0.7424, 0.4602, 0.9457], ["O", 0.6393, 0.3283, 0.6254], ["O", 0.5158, 0.8484, 0.6617], ["O", 0.0667, 0.2107, 0.8845], ["N", 0.8055, 0.057, 0.66], ["Si", 0.8506, 0.2269, 0.6768], ["O", 0.8544, 0.7141, 0.6234], ["N", 0.754, 0.3373, 0.9657], ["O", 0.8466, 0.815, 0.9207], ["Si", 0.559, 0.9109, 0.7272], ["N", 0.3206, 0.1739, 0.9583], ["O", 0.2199, 0.7439, 0.7794], ["O", 0.8403, 0.7162, 0.8172], ["La", 0.0607, 0.9742, 0.7032], ["O", 0.3, 0.3701, 0.8218], ["O", 0.3178, 0.0478, 0.7123], ["N", 0.6946, 0.8178, 0.6239], ["N", 0.9045, 0.9133, 0.8589], ["Si", 0.5859, 0.3289, 0.7792], ["O", 0.2191, 0.514, 0.7672]]}, "structure_after_r2scan": {"lattice_angstrom": [[9.567, 5.524, 0.0], [-9.567, 5.524, 0.0], [0.0, 0.0, 47.906]], "sites_fractional": [["Ga", 0.0045, 0.4973, 0.5881], ["Ga", 0.1614, 0.8296, 0.5861], ["Ga", 0.9931, 0.0126, 0.5839], ["Ga", 0.1607, 0.3462, 0.5853], ["Ga", 0.3308, 0.6729, 0.5869], ["Ga", 0.3317, 0.1683, 0.5847], ["Ga", 0.505, 0.5034, 0.5868], ["Ga", 0.6633, 0.8271, 0.5868], ["Ga", 0.4968, 0.9981, 0.5858], ["Ga", 0.6652, 0.3348, 0.585], ["Ga", 0.8341, 0.6752, 0.5839], ["Ga", 0.8375, 0.1604, 0.5826], ["N", 0.1612, 0.664, 0.572], ["N", 0.328, 0.9977, 0.5727], ["N", 0.1673, 0.1769, 0.5732], ["N", 0.3373, 0.5061, 0.574], ["N", 0.5009, 0.8355, 0.5725], ["N", 0.4999, 0.3343, 0.5719], ["N", 0.6665, 0.6656, 0.5708], ["N", 0.8224, 0.9915, 0.5696], ["N", 0.6699, 0.1685, 0.5733], ["N", 0.836, 0.5033, 0.5742], ["N", 0.0009, 0.8452, 0.5727], ["N", 0.9919, 0.3319, 0.5703], ["Ga", 0.1659, 0.6658, 0.5317], ["Ga", 0.3324, 0.9989, 0.5317], ["Ga", 0.1672, 0.1685, 0.5315], ["Ga", 0.335, 0.5019, 0.5323], ["Ga", 0.5007, 0.8336, 0.532], ["Ga", 0.5002, 0.3343, 0.5314], ["Ga", 0.6664, 0.6669, 0.531], ["Ga", 0.8311, 0.9978, 0.53], ["Ga", 0.667, 0.1666, 0.5317], ["Ga", 0.8345, 0.5003, 0.5322], ["Ga", 0.0007, 0.8352, 0.5315], ["Ga", 0.999, 0.3339, 0.5304], ["N", 0.0, 0.5, 0.5181], ["N", 0.1667, 0.8333, 0.5181], ["N", 0.0, 0.0, 0.5181], ["N", 0.1667, 0.3333, 0.5181], ["N", 0.3333, 0.6667, 0.5181], ["N", 0.3333, 0.1667, 0.5181], ["N", 0.5, 0.5, 0.5181], ["N", 0.6667, 0.8333, 0.5181], ["N", 0.5, 0.0, 0.5181], ["N", 0.6667, 0.3333, 0.5181], ["N", 0.8333, 0.6667, 0.5181], ["N", 0.8333, 0.1667, 0.5181], ["Ga", 0.0, 0.5, 0.4772], ["Ga", 0.1667, 0.8333, 0.4772], ["Ga", 0.0, 0.0, 0.4772], ["Ga", 0.1667, 0.3333, 0.4772], ["Ga", 0.3333, 0.6667, 0.4772], ["Ga", 0.3333, 0.1667, 0.4772], ["Ga", 0.5, 0.5, 0.4772], ["Ga", 0.6667, 0.8333, 0.4772], ["Ga", 0.5, 0.0, 0.4772], ["Ga", 0.6667, 0.3333, 0.4772], ["Ga", 0.8333, 0.6667, 0.4772], ["Ga", 0.8333, 0.1667, 0.4772], ["N", 0.1667, 0.6667, 0.4639], ["N", 0.3333, 1.0, 0.4639], ["N", 0.1667, 0.1667, 0.4639], ["N", 0.3333, 0.5, 0.4639], ["N", 0.5, 0.8333, 0.4639], ["N", 0.5, 0.3333, 0.4639], ["N", 0.6667, 0.6667, 0.4639], ["N", 0.8333, 1.0, 0.4639], ["N", 0.6667, 0.1667, 0.4639], ["N", 0.8333, 0.5, 0.4639], ["N", 0.0, 0.8333, 0.4639], ["N", 1.0, 0.3333, 0.4639], ["Ga", 0.1667, 0.6667, 0.423], ["Ga", 0.3333, 1.0, 0.423], ["Ga", 0.1667, 0.1667, 0.423], ["Ga", 0.3333, 0.5, 0.423], ["Ga", 0.5, 0.8333, 0.423], ["Ga", 0.5, 0.3333, 0.423], ["Ga", 0.6667, 0.6667, 0.423], ["Ga", 0.8333, 1.0, 0.423], ["Ga", 0.6667, 0.1667, 0.423], ["Ga", 0.8333, 0.5, 0.423], ["Ga", 0.0, 0.8333, 0.423], ["Ga", 1.0, 0.3333, 0.423], ["N", 0.0, 0.5, 0.4097], ["N", 0.1667, 0.8333, 0.4097], ["N", 0.0, 0.0, 0.4097], ["N", 0.1667, 0.3333, 0.4097], ["N", 0.3333, 0.6667, 0.4097], ["N", 0.3333, 0.1667, 0.4097], ["N", 0.5, 0.5, 0.4097], ["N", 0.6667, 0.8333, 0.4097], ["N", 0.5, 0.0, 0.4097], ["N", 0.6667, 0.3333, 0.4097], ["N", 0.8333, 0.6667, 0.4097], ["N", 0.8333, 0.1667, 0.4097], ["Ga", 0.0, 0.5, 0.3688], ["Ga", 0.1667, 0.8333, 0.3688], ["Ga", 0.0, 0.0, 0.3688], ["Ga", 0.1667, 0.3333, 0.3688], ["Ga", 0.3333, 0.6667, 0.3688], ["Ga", 0.3333, 0.1667, 0.3688], ["Ga", 0.5, 0.5, 0.3688], ["Ga", 0.6667, 0.8333, 0.3688], ["Ga", 0.5, 0.0, 0.3688], ["Ga", 0.6667, 0.3333, 0.3688], ["Ga", 0.8333, 0.6667, 0.3688], ["Ga", 0.8333, 0.1667, 0.3688], ["N", 0.1667, 0.6667, 0.3555], ["N", 0.3333, 1.0, 0.3555], ["N", 0.1667, 0.1667, 0.3555], ["N", 0.3333, 0.5, 0.3555], ["N", 0.5, 0.8333, 0.3555], ["N", 0.5, 0.3333, 0.3555], ["N", 0.6667, 0.6667, 0.3555], ["N", 0.8333, 1.0, 0.3555], ["N", 0.6667, 0.1667, 0.3555], ["N", 0.8333, 0.5, 0.3555], ["N", 0.0, 0.8333, 0.3555], ["N", 1.0, 0.3333, 0.3555], ["H", 0.3333, 1.0, 0.3342], ["H", 0.1667, 0.1667, 0.3342], ["H", 0.3333, 0.5, 0.3342], ["H", 0.5, 0.8333, 0.3342], ["H", 0.6667, 0.6667, 0.3342], ["H", 0.6667, 0.1667, 0.3342], ["H", 0.8333, 0.5, 0.3342], ["H", 0.0, 0.8333, 0.3342], ["H", 1.0, 0.3333, 0.3342], ["Ga", 0.0096, 0.5026, 0.9973], ["Ga", 0.1693, 0.8322, 0.0058], ["Ga", 0.0004, 0.9978, 0.0026], ["Ga", 0.1572, 0.3222, 0.9964], ["Ga", 0.3446, 0.6789, 0.9981], ["Ga", 0.3348, 0.1667, 0.9981], ["Ga", 0.4943, 0.4979, 0.9985], ["Ga", 0.6706, 0.8264, 0.9977], ["Ga", 0.515, 0.9994, 0.0008], ["Ga", 0.6783, 0.334, 0.0024], ["Ga", 0.8235, 0.6576, 0.9983], ["Ga", 0.8184, 0.1506, 0.0012], ["N", 0.1741, 0.668, 0.0136], ["N", 0.3413, 0.0004, 0.0116], ["N", 0.1694, 0.1637, 0.0137], ["N", 0.3244, 0.4981, 0.0116], ["N", 0.5081, 0.8315, 0.0144], ["N", 0.504, 0.3337, 0.0118], ["N", 0.6627, 0.6609, 0.0137], ["N", 0.8314, 0.9938, 0.0142], ["N", 0.6666, 0.1672, 0.0169], ["N", 0.8452, 0.506, 0.0134], ["N", 0.9983, 0.825, 0.0137], ["N", 0.9928, 0.3273, 0.0113], ["Ga", 0.1678, 0.665, 0.0544], ["Ga", 0.3364, 0.0023, 0.054], ["Ga", 0.1676, 0.1676, 0.054], ["Ga", 0.3314, 0.4997, 0.0527], ["Ga", 0.5011, 0.8322, 0.0542], ["Ga", 0.5006, 0.3342, 0.0532], ["Ga", 0.6657, 0.6662, 0.0538], ["Ga", 0.8316, 0.9987, 0.0544], ["Ga", 0.667, 0.167, 0.0559], ["Ga", 0.8362, 0.5021, 0.0538], ["Ga", 0.998, 0.8312, 0.0546], ["Ga", 0.9993, 0.3327, 0.0528], ["N", 0.0, 0.5, 0.0676], ["N", 0.1667, 0.8333, 0.0676], ["N", 0.0, 0.0, 0.0676], ["N", 0.1667, 0.3333, 0.0676], ["N", 0.3333, 0.6667, 0.0676], ["N", 0.3333, 0.1667, 0.0676], ["N", 0.5, 0.5, 0.0676], ["N", 0.6667, 0.8333, 0.0676], ["N", 0.5, 0.0, 0.0676], ["N", 0.6667, 0.3333, 0.0676], ["N", 0.8333, 0.6667, 0.0676], ["N", 0.8333, 0.1667, 0.0676], ["Ga", 0.0, 0.5, 0.1084], ["Ga", 0.1667, 0.8333, 0.1084], ["Ga", 0.0, 0.0, 0.1084], ["Ga", 0.1667, 0.3333, 0.1084], ["Ga", 0.3333, 0.6667, 0.1084], ["Ga", 0.3333, 0.1667, 0.1084], ["Ga", 0.5, 0.5, 0.1084], ["Ga", 0.6667, 0.8333, 0.1084], ["Ga", 0.5, 0.0, 0.1084], ["Ga", 0.6667, 0.3333, 0.1084], ["Ga", 0.8333, 0.6667, 0.1084], ["Ga", 0.8333, 0.1667, 0.1084], ["N", 0.1667, 0.6667, 0.1218], ["N", 0.3333, 1.0, 0.1218], ["N", 0.1667, 0.1667, 0.1218], ["N", 0.3333, 0.5, 0.1218], ["N", 0.5, 0.8333, 0.1218], ["N", 0.5, 0.3333, 0.1218], ["N", 0.6667, 0.6667, 0.1218], ["N", 0.8333, 1.0, 0.1218], ["N", 0.6667, 0.1667, 0.1218], ["N", 0.8333, 0.5, 0.1218], ["N", 0.0, 0.8333, 0.1218], ["N", 1.0, 0.3333, 0.1218], ["Ga", 0.1667, 0.6667, 0.1626], ["Ga", 0.3333, 1.0, 0.1626], ["Ga", 0.1667, 0.1667, 0.1626], ["Ga", 0.3333, 0.5, 0.1626], ["Ga", 0.5, 0.8333, 0.1626], ["Ga", 0.5, 0.3333, 0.1626], ["Ga", 0.6667, 0.6667, 0.1626], ["Ga", 0.8333, 1.0, 0.1626], ["Ga", 0.6667, 0.1667, 0.1626], ["Ga", 0.8333, 0.5, 0.1626], ["Ga", 0.0, 0.8333, 0.1626], ["Ga", 1.0, 0.3333, 0.1626], ["N", 0.0, 0.5, 0.176], ["N", 0.1667, 0.8333, 0.176], ["N", 0.0, 0.0, 0.176], ["N", 0.1667, 0.3333, 0.176], ["N", 0.3333, 0.6667, 0.176], ["N", 0.3333, 0.1667, 0.176], ["N", 0.5, 0.5, 0.176], ["N", 0.6667, 0.8333, 0.176], ["N", 0.5, 0.0, 0.176], ["N", 0.6667, 0.3333, 0.176], ["N", 0.8333, 0.6667, 0.176], ["N", 0.8333, 0.1667, 0.176], ["Ga", 0.0, 0.5, 0.2169], ["Ga", 0.1667, 0.8333, 0.2169], ["Ga", 0.0, 0.0, 0.2169], ["Ga", 0.1667, 0.3333, 0.2169], ["Ga", 0.3333, 0.6667, 0.2169], ["Ga", 0.3333, 0.1667, 0.2169], ["Ga", 0.5, 0.5, 0.2169], ["Ga", 0.6667, 0.8333, 0.2169], ["Ga", 0.5, 0.0, 0.2169], ["Ga", 0.6667, 0.3333, 0.2169], ["Ga", 0.8333, 0.6667, 0.2169], ["Ga", 0.8333, 0.1667, 0.2169], ["N", 0.1667, 0.6667, 0.2302], ["N", 0.3333, 1.0, 0.2302], ["N", 0.1667, 0.1667, 0.2302], ["N", 0.3333, 0.5, 0.2302], ["N", 0.5, 0.8333, 0.2302], ["N", 0.5, 0.3333, 0.2302], ["N", 0.6667, 0.6667, 0.2302], ["N", 0.8333, 1.0, 0.2302], ["N", 0.6667, 0.1667, 0.2302], ["N", 0.8333, 0.5, 0.2302], ["N", 0.0, 0.8333, 0.2302], ["N", 1.0, 0.3333, 0.2302], ["H", 0.3333, 1.0, 0.2515], ["H", 0.1667, 0.1667, 0.2515], ["H", 0.3333, 0.5, 0.2515], ["H", 0.5, 0.8333, 0.2515], ["H", 0.6667, 0.6667, 0.2515], ["H", 0.6667, 0.1667, 0.2515], ["H", 0.8333, 0.5, 0.2515], ["H", 0.0, 0.8333, 0.2515], ["H", 1.0, 0.3333, 0.2515], ["Si", 0.66, 0.8707, 0.6542], ["O", 0.5721, 0.9201, 0.9144], ["Si", 0.4354, 0.1953, 0.9354], ["O", 0.1043, 0.1951, 0.7834], ["Si", 0.5595, 0.8733, 0.9477], ["O", 0.4488, 0.1296, 0.6696], ["O", 0.8368, 0.1769, 0.7105], ["N", 0.0044, 0.2861, 0.6618], ["O", 0.6533, 0.7262, 0.6706], ["Si", 0.4277, 0.3588, 0.8328], ["N", 0.8358, 0.7558, 0.706], ["O", 0.3159, 0.6161, 0.8591], ["O", 0.9601, 0.5005, 0.7621], ["O", 0.2375, 0.5793, 0.6633], ["O", 0.6607, 0.0262, 0.7503], ["O", 0.9065, 0.5068, 0.6317], ["O", 0.3815, 0.1504, 0.9026], ["N", 0.9451, 0.0444, 0.7382], ["O", 0.6753, 0.7528, 0.7795], ["N", 0.6183, 0.1999, 0.7918], ["O", 0.0572, 0.5027, 0.8125], ["Si", 0.0248, 0.6386, 0.9348], ["Si", 0.8423, 0.534, 0.7517], ["Si", 0.3255, 0.0707, 0.7477], ["N", 0.5005, 0.8832, 0.7924], ["Si", 0.8269, 0.7591, 0.7878], ["O", 0.508, 0.9852, 0.7066], ["Si", 0.9604, 0.1239, 0.6473], ["N", 0.3811, 0.7722, 0.9592], ["N", 0.6377, 0.782, 0.9579], ["Si", 0.1923, 0.1969, 0.9428], ["Si", 0.4616, 0.6353, 0.8499], ["O", 0.9902, 0.7028, 0.6725], ["N", 0.6485, 0.028, 0.9696], ["O", 0.871, 0.5183, 0.9235], ["O", 0.1572, 0.6693, 0.9133], ["O", 0.0481, 0.7922, 0.9424], ["O", 0.3345, 0.7477, 0.6209], ["O", 0.4354, 0.4838, 0.9624], ["O", 0.5523, 0.5212, 0.6237], ["N", 0.7591, 0.1887, 0.9196], ["O", 0.2918, 0.8486, 0.6719], ["O", 0.5943, 0.775, 0.8633], ["N", 0.3925, 0.9793, 0.7616], ["O", 0.9617, 0.1296, 0.6127], ["Si", 0.5569, 0.047, 0.7784], ["Si", 0.9688, 0.6764, 0.6391], ["N", 0.7457, 0.5951, 0.9609], ["O", 0.7695, 0.6209, 0.8715], ["Si", 0.6732, 0.7299, 0.7074], ["N", 0.5684, 0.5762, 0.9131], ["O", 0.5011, 0.101, 0.9448], ["La", 0.124, 0.0227, 0.8724], ["O", 0.8522, 0.5308, 0.7173], ["Si", 0.8403, 0.6198, 0.6919], ["Si", 0.6116, 0.522, 0.8816], ["Si", 0.7466, 0.9116, 0.8549], ["O", 0.9387, 0.9292, 0.9682], ["Si", 0.9775, 0.8931, 0.9391], ["Si", 0.679, 0.6468, 0.6411], ["O", 0.2955, 0.5443, 0.9252], ["Si", 0.4996, 0.2128, 0.8773], ["O", 0.0329, 0.7653, 0.8563], ["Si", 0.389, 0.9927, 0.6896], ["O", 0.0921, 0.043, 0.9249], ["O", 0.2985, 0.32, 0.9195], ["O", 0.9473, 0.9209, 0.7874], ["O", 0.9991, 0.2133, 0.8319], ["Si", 0.6709, 0.1668, 0.9492], ["Si", 0.7524, 0.4068, 0.6508], ["Si", 0.3554, 0.8111, 0.7691], ["Si", 0.2343, 0.2011, 0.643], ["N", 0.7733, 0.0633, 0.8699], ["N", 0.6793, 0.884, 0.7141], ["La", 0.0047, 0.3318, 0.9222], ["N", 0.4106, 0.7476, 0.7428], ["O", 0.6818, 0.4296, 0.7605], ["Si", 0.8781, 0.7444, 0.8508], ["Si", 0.799, 0.0423, 0.7298], ["N", 0.0983, 0.254, 0.9597], ["Si", 0.3379, 0.7482, 0.6542], ["O", 0.5486, 0.5948, 0.7211], ["O", 0.5714, 0.3532, 0.9348], ["O", 0.8696, 0.6841, 0.7637], ["N", 0.3459, 0.1757, 0.6247], ["N", 0.7235, 0.535, 0.6646], ["O", 0.1062, 0.7774, 0.6224], ["Si", 0.4847, 0.1609, 0.6368], ["Si", 0.2494, 0.6479, 0.9401], ["O", 0.5595, 0.1068, 0.8773], ["Si", 0.9428, 0.2054, 0.8639], ["O", 0.1247, 0.4516, 0.615], ["O", 0.2555, 0.3568, 0.6421], ["Si", 0.5981, 0.8115, 0.8022], ["N", 0.0851, 0.5626, 0.9587], ["N", 0.4925, 0.4971, 0.8558], ["N", 0.7488, 0.2865, 0.67], ["O", 0.426, 0.2333, 0.7566], ["O", 0.4155, 0.2205, 0.8495], ["O", 0.9574, 0.3545, 0.873], ["Si", 0.6925, 0.6883, 0.9387], ["La", 0.413, 0.5296, 0.7615], ["Si", 0.4047, 0.4823, 0.9299], ["O", 0.6122, 0.3734, 0.883], ["O", 0.7238, 0.922, 0.8209], ["O", 0.4823, 0.6588, 0.815], ["O", 0.5049, 0.0423, 0.6227], ["N", 0.0849, 0.0787, 0.656], ["O", 0.1617, 0.0279, 0.7524], ["La", 0.0975, 0.5843, 0.8551], ["O", 0.1496, 0.0843, 0.8282], ["Si", 0.1288, 0.2079, 0.8173], ["O", 0.513, 0.3804, 0.8029], ["Si", 0.6654, 0.0675, 0.8952], ["Si", 0.1496, 0.426, 0.6481], ["Si", 0.1003, 0.5413, 0.7808], ["Si", 0.0349, 0.0498, 0.7668], ["Si", 0.7324, 0.4486, 0.9459], ["O", 0.6285, 0.3148, 0.6257], ["O", 0.5023, 0.8292, 0.6629], ["O", 0.048, 0.1892, 0.8853], ["N", 0.7938, 0.0403, 0.6608], ["Si", 0.835, 0.2083, 0.6776], ["O", 0.8435, 0.7004, 0.6241], ["N", 0.7475, 0.3273, 0.9659], ["O", 0.8358, 0.8016, 0.9213], ["Si", 0.5386, 0.8871, 0.7276], ["N", 0.3095, 0.1633, 0.959], ["O", 0.1986, 0.7155, 0.7798], ["O", 0.8198, 0.6929, 0.8182], ["La", 0.0433, 0.9579, 0.7041], ["O", 0.2826, 0.3492, 0.8219], ["O", 0.2985, 0.0274, 0.7127], ["N", 0.6825, 0.8033, 0.6245], ["N", 0.8854, 0.8938, 0.8594], ["Si", 0.5653, 0.3038, 0.7797], ["O", 0.1983, 0.4857, 0.7675]]}, "definitions": "The barrier for holes is the channel's valence edge less the insulator's, and that for electrons is the insulator's conduction edge less the channel's. By our own rule, the glass's valence edge passes over one filled level for every 20 anions, which in oxides usually puts it 0.2 to 0.7 eV under the highest, and with nitrogen can put it further. Its conduction edge passes over up to as many empty levels that are spread over fewer than ten atoms.", "run_times": ["r²SCAN and HSE06 on the channel's crystal (4 atoms): 11 s on 16 vCPUs (Intel Xeon).", "melt, quench and vibrations of the glass with PET-MAD, 6 runs (116 atoms): 2,713 to 3,152 s each on 4 vCPUs (AMD EPYC).", "r²SCAN relaxation of the glass in the DFT code, 6 runs (116 atoms): 167 to 418 s each on 16 vCPUs (AMD EPYC, Intel Xeon).", "levels of the glass in the DFT code, once with HSE06 and twice with dielectric-dependent PBE0, 6 runs (116 atoms): 195 to 285 s each on 16 vCPUs (AMD EPYC).", "melt and quench of the insulator on the channel with PET-MAD, 10 runs (305 atoms): 1,014 to 4,996 s each on 16 vCPUs (AMD EPYC, Intel Xeon).", "r²SCAN relaxation of the stack in the DFT code, 10 runs (395 atoms): 495 to 1,679 s each on 16 vCPUs (AMD EPYC, Intel Xeon)."]}